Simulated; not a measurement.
{"material": "amorphous Si₅₈Al₄₂ oxynitride with 28% N", "nominal_atomic_percent": {"Al": 16.34, "N": 17.11, "O": 43.99, "Si": 22.57}, "how_its_cells_were_made": "The learned potential PET-MAD-S 1.6 cooled 6 melts of about 101 atoms (starting temperature 3700 to 4300 K) at 82 to 95 K/ps, with its pressure corrected to DFT's, to 45% of their starting temperature, and then to 300 K in a few ps. VASP, in r²SCAN+rVV10 without spin, then relaxed each glass's atoms and volume at 0 K. Springs kept the hot anions from pairing. So fast a quench leaves more disorder than a real glass has, and the composition may really crystallise or unmix.", "cell": "Number 4 of 6. One cell's values scatter about the glass's.", "atoms_in_the_cell": {"Al": 16, "N": 18, "O": 45, "Si": 24}, "structure": {"method": "A learned potential's quench, last relaxed in r²SCAN+rVV10 by our DFT code.", "cubic_cell_side_angstrom": 10.633, "positions_angstrom": {"Al": [[8.48, 0.31, 7.49], [5.21, 5.6, 2.25], [3.43, 10.42, 9.38], [8.2, 5.65, 6.72], [8.35, 1.5, 4.59], [9.03, 2.14, 1.14], [4.0, 2.18, 7.24], [9.11, 10.18, 9.94], [0.14, 6.63, 4.17], [6.08, 3.06, 2.07], [0.69, 10.56, 7.91], [0.08, 7.98, 0.81], [6.78, 0.67, 1.17], [6.73, 9.55, 4.69], [8.67, 6.11, 0.11], [2.25, 8.32, 7.14]], "N": [[4.29, 1.24, 8.79], [6.68, 0.73, 4.63], [2.16, 5.26, 9.49], [5.6, 2.96, 6.15], [5.47, 1.84, 0.78], [1.3, 1.03, 6.6], [4.86, 6.0, 9.73], [0.05, 2.11, 1.97], [0.89, 7.28, 7.96], [9.97, 0.76, 8.84], [8.61, 7.25, 7.62], [2.01, 1.13, 3.92], [0.12, 2.81, 4.84], [1.23, 2.59, 9.94], [9.68, 0.4, 3.84], [5.97, 3.45, 9.06], [5.97, 7.23, 2.33], [1.82, 7.7, 0.11]], "O": [[3.58, 8.59, 2.09], [1.7, 6.23, 4.87], [8.3, 7.65, 0.93], [7.17, 1.43, 7.79], [7.86, 9.69, 8.72], [3.62, 7.43, 7.66], [3.94, 0.99, 5.82], [3.97, 6.48, 3.59], [10.21, 8.26, 4.34], [10.11, 9.45, 7.21], [9.0, 4.94, 1.36], [1.08, 4.43, 1.24], [6.71, 5.64, 5.74], [5.16, 8.9, 4.31], [7.38, 9.37, 6.33], [3.68, 5.35, 1.42], [6.05, 7.9, 8.21], [10.38, 6.36, 10.29], [7.94, 8.96, 3.32], [4.22, 8.7, 9.92], [10.35, 4.91, 3.47], [2.19, 9.75, 8.31], [8.43, 0.54, 0.53], [9.21, 2.97, 10.23], [7.98, 4.03, 7.36], [2.73, 3.95, 3.83], [5.73, 4.34, 3.51], [9.19, 1.34, 6.24], [9.57, 5.44, 5.58], [7.57, 2.11, 2.2], [10.54, 3.09, 7.71], [0.22, 6.78, 2.22], [4.6, 2.08, 3.58], [2.71, 10.33, 0.33], [10.04, 8.72, 9.73], [4.13, 5.08, 5.62], [6.13, 4.55, 0.98], [6.44, 9.64, 1.35], [10.25, 9.32, 1.83], [3.67, 3.53, 10.11], [7.53, 5.65, 9.59], [2.77, 3.33, 7.57], [8.23, 3.29, 4.46], [2.37, 9.36, 5.67], [2.71, 2.45, 1.71]], "Si": [[9.65, 9.4, 3.34], [6.19, 4.91, 9.94], [3.53, 5.23, 10.49], [2.99, 2.42, 3.29], [10.04, 8.05, 8.07], [7.17, 8.31, 1.88], [3.02, 5.43, 4.49], [2.28, 3.62, 9.06], [10.29, 2.39, 9.19], [7.43, 8.46, 7.7], [4.66, 7.45, 8.85], [3.02, 8.77, 0.58], [0.04, 2.12, 6.38], [9.62, 4.07, 4.66], [5.63, 4.57, 5.24], [4.94, 2.32, 9.91], [4.64, 7.94, 3.13], [0.31, 1.53, 3.57], [2.33, 0.33, 5.44], [1.27, 2.82, 1.03], [10.48, 5.23, 1.87], [1.23, 6.66, 9.51], [5.34, 1.6, 5.0], [6.84, 2.97, 7.63]]}}, "density": {"method": "The volume that VASP's r²SCAN+rVV10 gave after the learned potential's quench.", "known_error": "It was 4% from the measured density (root mean square) in 45 oxide glasses and dense films.", "g_per_cm3": 2.87}, "thermal_conductivity": {"method": "Calculated by the harmonic theory of Allen and Feldman, in r²SCAN+rVV10 without spin, by our plane-wave PAW DFT code. That relaxed the cell's atoms again at its volume, to 0.003 eV/Å, and found its force constants by perturbation theory, at 500 eV and Γ. They were interpolated to 4×4×4 wavevectors, with the long-ranged forces of the Born charges. A mode's diffusivity sums its couplings to the others by the heat flux, and we gave that sum's delta function a Gaussian's standard deviation of 1.6 meV, which is four spacings of the lower half of the modes. The modes have Bose–Einstein statistics, and the structure is frozen at every temperature. Anharmonicity, the long free paths of sound waves, any electrons' heat and a film's interfaces are left out.", "known_error": "It usually reads low, and it failed its check on films. For about 55 bulk oxide glasses at room temperature, it gave a median 0.8 of the measured value, and 0.65 to 1.1 for eight in ten. About a quarter of those were measured as diffusivities, which we multiplied by our own heat capacities. For 19 oxide and nitride films the median was 0.8 too, but that range was 0.5 to 1.6, and it predicted the changes between one laboratory's films no better than assuming none. In–Zn and In–Ga–Zn oxides read 0.45 to 0.75, and no oxide of Hf or Zr could be checked. Other temperatures are nearly unchecked, and the cold values can be much lower still, as Si₃N₄'s was at 100 K.", "at_300_k_w_per_m_k": 1.1, "along_x_y_and_z_at_300_k_w_per_m_k": [1.16, 1.15, 0.999], "by_temperature_w_per_m_k": {"100 K": 0.442, "150 K": 0.681, "200 K": 0.863, "250 K": 0.999, "300 K": 1.1, "400 K": 1.24, "500 K": 1.32, "600 K": 1.38}}, "dielectric_response": {"method": "Perturbation theory in r²SCAN+rVV10 by our DFT code, on a shifted 2×2×2 mesh, with the ions' part from the harmonic modes at Γ. One soft mode can dominate that part in a cell.", "known_error": "These weren't themselves checked against measurements. In 356 oxide cells both constants were a median 2% above those of a method in VASP, whose static constant erred by about 25% against measured oxides. That one was 1.6 to 1.8 times too high for five of nine films with much La or Zr, and only 0.4 to 0.6 of the four highest measured constants, those of Nb₂O₅, SrTa₂O₆, LaLuO₃ and a bismuth borate.", "electronic_dielectric_constant": 2.94, "static_dielectric_constant": 7.04, "mean_born_charges_e": {"Al": 2.78, "N": -2.15, "O": -1.82, "Si": 3.17}}, "run_times": ["r²SCAN+rVV10 relaxation, perturbation theory with a field and Allen–Feldman sums in our DFT code (103 atoms): 415 s on 16 vCPUs (AMD EPYC)."]}